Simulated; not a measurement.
{"formula": "La2NiPdCu", "space_group": "P2_1/m", "property": "plasma frequency and Fermi velocity", "method": {"name": "r²SCAN", "program": "The DFT code and BoltzTraP2 26.3.1", "known_error": "In our tests on 28 metals, its plasma frequencies missed the measured ones by 13% in the median and were mostly too high, most of all in the magnets Fe and FeSn, at 1.7 and 2.6 times the measured."}, "notes": ["BoltzTraP2 interpolated the bands from 666 irreducible k-points. The sums over the Fermi surface are at 300 K, without spin–orbit coupling. The plasma frequency is Drude's, unscreened. All electrons are taken to have one mean free path λ, which isn't calculated. Correlations that make electrons heavier are left out."], "values": {"plasma_frequency_eV": 3.01, "rms_fermi_velocity_1e5_m_per_s": 3.36, "resistivity_times_mean_free_path_1e-16_ohm_m2": 19.4, "lowest_plasma_frequency_eV": 2.59, "highest_plasma_frequency_eV": 3.51, "resistivity_times_mean_free_path_along_best_axis_1e-16_ohm_m2": 15.1, "resistivity_times_mean_free_path_along_worst_axis_1e-16_ohm_m2": 25.5}, "structure": {"cell": {"a": 7.35, "b": 4.183, "c": 7.744, "beta": 113.42}, "sites": [["La", "2e", 0.0394, 0.25, 0.2101], ["La", "2e", 0.6262, 0.25, 0.3457], ["Ni", "2e", 0.0763, 0.25, 0.5907], ["Pd", "2e", 0.6746, 0.25, 0.8466], ["Cu", "2e", 0.3429, 0.25, 0.9309]], "relaxed_in": "r²SCAN", "starting_structure": "a calculated one from the Alexandria database"}, "ground_state": {"method": "r²SCAN", "program": "dft", "energy_above_hull_meV_per_atom": 44, "magnetic_order": "none"}, "notes_on_the_results": {"notes": ["The plasma frequency is 3.51 eV along b, 2.87 at 18° from the normal to the bc plane and 2.59 at 18° from c, with a root mean square of 3.01. On their own k-mesh, these sums have 0.67 states per eV and atom at the Fermi level.", "The resistivity times λ is 15.1 × 10⁻¹⁶ Ω m² along b, 20.4 at 9° from [101] and 25.5 at 6° from [10−1], with a harmonic mean of 19.4."]}, "run_times": {"this_property": ["r²SCAN single point with band energies, 5 runs (10 atoms, 200 k-points): from 9 s (bands at 275 k-points) to 24 s (bands at 104 k-points) on 16 vCPUs, summing to 93 s.", "BoltzTraP2, band interpolation and Boltzmann transport, 3 runs (10 atoms, 6 bands): from 2 s (104 irreducible k-points) to 7 s (666 irreducible k-points) on 4 vCPUs (Intel Xeon), summing to 12 s.", "Together these used 26 vCPU-minutes."]}}